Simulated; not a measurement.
{"step": "cyclo[C(CHCH2)CHCHCHCH]* → cyclo[C(CHCH)CHCHCHCH]* + H*", "face": "NiSi(010)", "about": "Part of a network of reactions for the thermal atomic layer deposition of NiSi on itself. The slab was cut from the crystal at rev-vdW-DF2's lattice (a = 5.156, b = 3.364, c = 5.600 Å), and is 6.7 Å thick, with its lowest 40% of atoms held and Ni and Si outermost. In rev-vdW-DF2 its surface energy is 16% above that of the lowest face that was tried, (111), at chemical potentials midway between those of the film's equilibria with its two neighbouring solids. In rev-vdW-DF2's tests of this slab with Cl, CO and an adatom, a finer k-mesh than the energies' moved an energy of adsorption by up to 0.01 eV (0.9%), a wider cell (where the site was the same) by 0.05 eV (3.9%), and more held layers by 0.03 eV (2.3%), where the percentages are of those energies' mean size. Large adsorbates in the wide cell also shift the top atoms sideways, by up to 0.5 Å, which those tests don't cover. ", "method": "Plane-wave PAW DFT in our DFT code. rev-vdW-DF2 made the structures and vibrations, from starts that learned potentials proposed, and r²SCAN+rVV10, optB88-vdW and RPBE are single points on those structures. optB88-vdW is close kin to rev-vdW-DF2, so their agreement shows little, and RPBE has no dispersion, so it binds large fragments too weakly. A star marks what is adsorbed. Each fragment is alone in its cell on a clean face, where a film that grows is crowded and rough. Energies are electronic, with no zero-point energy unless they say so. The slab is Ni40Si40, with its lowest 32 atoms held, in a cell of 1.16 nm² by 22.5 Å, with a dipole correction. Its k-mesh is 2×2 shifted for structures and 3×3 shifted for energies, which are extrapolated from a Gaussian smearing of 0.2 eV. Each energy had a search for lower electronic states. rev-vdW-DF2's also tested for a magnet, and the other methods have spin only where it found one. Wavenumbers are with the slab held still, so by the reduced mass the stretch of a bond to one of its atoms is too low, by up to about half where that atom is much the lighter. Reactants and products are each at their lowest found, and apart, from runs that aren't among those timed here. Atoms count as bonded within 1.22 times the sum of their covalent radii plus 0.1 Å, and hollows of different stacking aren't told apart.", "search": "The learned potential PET-MAD began 18 scans and 40 guesses with the bonds half made, and refined the lowest, which it also tried at 24 other places. Another learned potential climbed from 32 copies of the lowest tops. DFT tried 4 of the lowest paths, and a lower one may exist. Moves between sites and conformers are taken to be faster than the step. One calculator jumped between all these structures, which is the likely cause of any warning on its trajectory's energy.", "known_errors": ["Against 15 barriers of small molecules on Ru, Rh, Ir and NiAl, derived from measurements (three are those of functionals that match molecular beams, one of them RPBE), the mean absolute error was 0.41 eV (46% of the mean size) in rev-vdW-DF2, 0.50 (55%) in r²SCAN+rVV10, 0.35 (39%) in optB88-vdW and 0.16 (18%) in RPBE. On average rev-vdW-DF2 put the 7 from the gas 0.56 eV (77%) too low, the 5 splittings on the surface 0.29 eV (31%) too low and the 3 recombinations 0.28 eV (22%) too high. In rev-vdW-DF2, 29 differences between them of over 0.2 eV (0.87 on average) were 58% off, and 86% had the right sign. So rev-vdW-DF2 missed our pass mark (0.2 eV and 25%, with differences under 50% off and 85% right in sign). RPBE met it. Trends between faces are barely tested. No measured case had a halogen, a precursor or a large ligand, or was on Mo or a silicide.", "A random 162 steps were searched again on PET-MAD alone, about three times as hard and from another seed. In rev-vdW-DF2 its top was over 0.1 eV lower (about 14% of a typical barrier) in 24, and that much higher in 11. Only 10 of the lower ones were converged saddles that lead to the products, and those were at most 0.5 eV lower.", "As a test of the program alone, VASP made r²SCAN+rVV10 single points on the same structures for 1099 steps of smaller fragments without spin. Its barriers differed from our DFT code's by a mean 0.004 eV (0.6% of their mean size), and by at most 0.03."], "outcome": "The top is a saddle that was converged on DFT's forces, with a negative curvature along its mode. DFT relaxations from its two sides gave the structures before and after it. Those could stop at 0.05 eV/Å, so either may be a shelf and no true minimum.", "top_above_the_reactants_eV": {"rev-vdW-DF2": 1.72, "r²SCAN+rVV10": 1.74, "optB88-vdW": 1.76, "RPBE": 1.85, "range": "0.13 eV, 7% of their mean size (0.04 eV without RPBE)"}, "reaction_energy_eV": {"rev-vdW-DF2": 0.55, "r²SCAN+rVV10": 0.39, "optB88-vdW": 0.59, "RPBE": 0.68, "range": "0.29 eV, 52% of their mean size (0.20 eV without RPBE)", "signs": "agree"}, "rates": {"about": "By transition-state theory, at kT/h over the highest in free energy of the top and the two sides, with no tunnelling, diffusion or count of equivalent paths. Where two fragments meet, a constant is per site, and is to be multiplied by both coverages. The adsorbate's atoms vibrate harmonically on a rigid slab, with imaginary modes and those under 50 cm⁻¹ raised to that, which understates the entropy of what is loosely bound.", "°C": [200, 300, 400], "forward": {"rev-vdW-DF2_zero_point_change_to_the_top_eV": -0.19, "rev-vdW-DF2_prefactor_over_the_top_at_300_°C_per_s": "5.3e+12", "log10_rate_constant_per_s": {"rev-vdW-DF2": [-3.6, -0.7, 1.3], "r²SCAN+rVV10": [-3.8, -0.9, 1.2], "optB88-vdW": [-4.0, -1.0, 1.1], "RPBE": [-5.0, -1.8, 0.4], "range": [1.4, 1.1, 0.9], "range_without_RPBE": [0.4, 0.3, 0.2]}}, "backward": {"rev-vdW-DF2_zero_point_change_to_the_top_eV": -0.08, "rev-vdW-DF2_prefactor_over_the_top_at_300_°C_per_s": "1.1e+13", "log10_rate_constant_per_s": {"rev-vdW-DF2": [1.4, 3.5, 4.9], "r²SCAN+rVV10": [-0.5, 1.9, 3.6], "optB88-vdW": [1.4, 3.5, 5.0], "RPBE": [1.4, 3.5, 5.0], "range": [1.9, 1.6, 1.4], "range_without_RPBE": [1.9, 1.6, 1.4]}}}, "in_rev-vdW-DF2": {"apart": {"cyclo[C(CHCH2)CHCHCHCH]*": "C to 1 Si (×3); C to 1 Ni (×3)", "cyclo[C(CHCH)CHCHCHCH]*": "C to 1 Ni and 1 Si; C to 1 Ni (×3); C to 1 Si (×3)", "H*": "H to 1 Si"}, "along_the_path": {"before": {"eV_against_the_top_on_the_structures_mesh": -1.26, "parting_C1–H3_Å": 1.1, "bonded": "C to 1 Ni (×3); C to 1 Si (×3)"}, "top": {"eV_against_the_top_on_the_structures_mesh": 0.0, "parting_C1–H3_Å": 1.75, "bonded": "C to 1 Ni (×3); H to 1 Si; C to 1 Si (×3)"}, "after": {"eV_against_the_top_on_the_structures_mesh": -0.5, "parting_C1–H3_Å": 2.98, "bonded": "C to 1 Ni (×3); H to 1 Si; C to 1 Si (×3)"}}, "at_the_top": {"bonds_to_the_slab_Å": {"C1–Ni(s)": [1.92], "H3–Si(s)": [1.61], "C4–Si(s)": [2.05], "C7–Si(s)": [1.96], "C9–Si(s)": [1.96], "C11–Ni(s)": [2.13], "C13–Ni(s)": [2.25]}, "own_bonds_Å": {"C1–C4": 1.49, "C4–C6": 1.47, "C6–C7": 1.47, "C7–C9": 1.53, "C9–C11": 1.51, "C6–C13": 1.42, "C11–C13": 1.42}, "bader_charge_e": -2.14, "bader_charges_e": {"C1": -0.25, "C4": -0.44, "C6": -0.02, "C7": -0.54, "C9": -0.54, "C11": -0.12, "C13": -0.09}, "work_function_eV": {"clean": 5.01, "with_it": 4.13}, "d_band_centre_of_the_bonded_atoms_when_clean_eV": -1.77, "largest_move_of_a_slab_atom_Å": 0.33, "wavenumbers_cm-1": "934i 161 186 247 263 333 354 380 410 489 509 600 625 654 719 744 773 824 839 854 878 889 924 950 972 1003 1044 1081 1126 1163 1197 1259 1282 1345 1379 1508 2917 2951 2957 2991 3095 3110", "structure_Å": "C1 0.00 0.00 1.54; H2 -0.49 0.41 2.43; H3 0.37 1.69 1.28; C4 1.44 -0.34 1.73; H5 1.98 0.29 2.45; C6 1.83 -1.75 1.87; C7 0.92 -2.88 1.67; H8 0.04 -2.85 2.34; C9 1.75 -4.16 1.78; H10 1.34 -4.91 2.47; C11 3.14 -3.66 2.09; H12 3.90 -4.29 2.56; C13 3.15 -2.24 2.09; H14 3.99 -1.62 2.40; Ni(s) -1.19 -0.57 0.14; Si(s) 0.12 2.68 0.03; Si(s) 2.36 0.17 -0.04; Si(s) 0.09 -2.43 -0.04; Si(s) 2.27 -4.85 0.02; Ni(s) 3.89 -3.14 0.16"}}, "run_times": ["a search for a fragment's poses with the learned potential PET-MAD (94 atoms): 846 s on 16 vCPUs (Intel Xeon).", "a search for a step's saddles with the learned potential PET-MAD (94 atoms): 1,052 s on 16 vCPUs (Intel Xeon).", "rev-vdW-DF2 search for a saddle and its ends in our DFT code, with the learned potential PET-MAD choosing the steps, 2 runs (94 atoms): 543 to 674 s each on 16 vCPUs (AMD EPYC).", "rev-vdW-DF2 relaxation of a slab in our DFT code (80 atoms): 40 s on 16 vCPUs (Intel Xeon).", "rev-vdW-DF2 single point on a slab in our DFT code, with a search for lower electronic states, 3 runs (80 to 94 atoms): 25 to 518 s each on 16 vCPUs (AMD EPYC, Intel Xeon).", "r²SCAN+rVV10 single point on a slab in our DFT code, with a search for lower electronic states, 2 runs (80 to 94 atoms): 243 to 608 s each on 16 vCPUs (Intel Xeon).", "optB88-vdW single point on a slab in our DFT code, with a search for lower electronic states, 2 runs (80 to 94 atoms): 48 to 134 s each on 16 vCPUs (Intel Xeon).", "RPBE single point on a slab in our DFT code, with a search for lower electronic states, 2 runs (80 to 94 atoms): 28 to 180 s each on 16 vCPUs (AMD EPYC, Intel Xeon).", "searches for saddles and their ends with a learned potential, and not DFT (94 atoms): 21 s on one shared H100.", "rev-vdW-DF2 force constants of an adsorbate by finite differences in our DFT code, 3 runs (94 atoms): 424 to 972 s each on 16 vCPUs (AMD EPYC, Intel Xeon)."]}